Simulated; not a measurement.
{"formula": "Ca2MnRhO6", "space_group": "P2_1/m", "property": "magnetic ground state among collinear orders", "method": {"name": "r²SCAN+U (U = 1.7 eV on Mn)", "program": "dft", "known_error": "On oxides and halides with a U in our tests, it told rightly whether a magnet has a net moment or is an antiferromagnet in 158 of 184, missed measured ordered moments by 0.3 μB on average, and gave an order to 10 of 11 that really have none. Its competing phases and elements may have used one too. Put on one zero, their energies agreed within 0.13 meV per atom in nine of ten, but about one magnetic run in fifty ended in another state."}, "notes": ["The moments are spins alone, and a site's is that within a sphere whose radius is about 0.4 of its atom's shortest bond. That holds only a third to three quarters of a 4d or 5d ion's spin.", "A label such as O1 counts that element's sites, in the structure's order.", "The polarisation is averaged over about 0.1 eV."], "caution": "Some of these results are doubtful; see the notes after them.", "structure": {"cell": {"a": 5.289, "b": 7.548, "c": 5.442, "beta": 90.07}, "sites": [["Ca", "2e", 0.0191, 0.25, 0.5565], ["Ca", "2e", 0.4909, 0.25, 0.0518], ["Mn", "2a", 0, 0, 0], ["Rh", "2d", 0.5, 0, 0.5], ["O", "2e", 0.597, 0.25, 0.4726], ["O", "2e", 0.918, 0.25, 0.9768], ["O", "4f", 0.1964, 0.0462, 0.29], ["O", "4f", 0.2951, 0.0449, 0.8026]], "relaxed_in": "r²SCAN+U (U = 1.7 eV on Mn)", "starting_structure": "a calculated one from the Open Quantum Materials Database"}, "values": {"magnetic_order": "ferrimagnetic", "kind_of_order_is_decided_in_this_method": true, "net_moment_μB_per_formula_unit": 2.0, "magnetisation_T": 0.21, "site_moments_μB": {"Mn": 2.76, "Rh": -0.5, "O1": -0.15, "O2": -0.04, "O3": -0.08, "O4": -0.07}, "spin_polarisation_at_fermi_level_percent": 100, "whole_band_gap_of_the_insulating_spin_eV": 1.36, "list_of_orders": [{"order": "the ground state's order (spins opposed in none of the Mn–Mn pairs at 3.77 Å, none of the Rh–Rh pairs at 3.77 Å and all of the Mn–Rh pairs at 3.79 Å)", "energy_meV_per_magnetic_atom": -5.2}, {"order": "parallel spins", "energy_meV_per_magnetic_atom": 0}, {"order": "spins opposed in all of the Mn–Mn pairs at 3.77 Å, none of the Rh–Rh pairs at 3.77 Å and half of the Mn–Rh pairs at 3.79 Å", "energy_meV_per_magnetic_atom": 1.5}, {"order": "spins opposed in all of the Mn–Mn pairs at 3.77 Å, all of the Rh–Rh pairs at 3.77 Å and all of the Mn–Rh pairs at 3.79 Å", "energy_meV_per_magnetic_atom": 9.4}]}, "ground_state": {"method": "r²SCAN+U", "program": "dft", "energy_above_hull_meV_per_atom": 36}, "notes_on_the_results": {"notes": ["By their coarse meshes of k-points, the list's energies can be several meV off.", "Spins are parallel out to 3.77 Å, and opposed in all of the Mn–Rh pairs at 3.79 Å and in none of the Mn–Mn pairs at 5.29 Å. The pairs that O bridges at over 140° are Mn–O–Mn at 3.77 Å (153°), all parallel; Rh–O–Rh at 3.77 Å (148°), all parallel; and Mn–O–Rh at 3.79 Å (150 to 151°), all opposed.", "This is the lowest state found from 34 collinear starts. The list's distances and energies, per Mn or Rh atom, are from rougher runs with fewer k-points, on the structure relaxed from parallel spins. With the two compared states relaxed and with the full k-points, this state lies 6.5 meV per Mn or Rh atom below parallel spins. The list leaves out further states, from +3.0 up.", "The electrons with a U may settle in several states, and this is the lowest that a search found in this cell.", "It is a half-metal, with its gap in the minority spin.", "The crystal comes out as a metal with its U, which suits insulators: a U favours moments, and an order of charges or orbitals that would open a gap can be missed.", "The ground state leaves out spin–orbit coupling, which is strong on Rh, and can change or remove the moments, and with them the order and any gap."]}}